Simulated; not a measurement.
{"formula": "HgGa2Te4", "space_group": "I-4", "property": "second-order optical susceptibility", "method": {"name": "r²SCAN perturbation theory to third order, for the electrons at low frequency with the ions held, on the structure from r²SCAN+rVV10", "program": "The DFT code, with our own scripts for the figures over directions", "known_error": "In our tests on CdTe, ZnGeP₂, GaAs and ZnO, whose gaps in r²SCAN are under 1.5 eV, the largest entries were 1.2, 1.2, 1.35 and 3.2 times those measured with infrared light (ZnO's by Zu et al., arXiv:2304.14532), and a smaller entry was far rougher."}, "notes": ["The response has local fields but no excitons, and keeps r²SCAN's own gap, which is about 1.2 eV on its k-mesh, though a mesh can miss the band edges.", "d is half of χ⁽²⁾, in Voigt's notation with x, y and z along a, b and c. Symmetry, and Kleinman's at low frequency, gives the entries that aren't listed, and all change sign in the inverted crystal.", "A powder's d is Kurtz and Perry's root mean square over orientations, which ignores phase matching. The largest d is a size, without its sign.", "The tests that give the known error had no compound of Hg.", "The values leave out spin–orbit coupling.", "The remaining notes are on the crystal's structure and ground state.", "Without spin–orbit coupling, a narrow gap in r²SCAN+rVV10 of a compound of Sb, Te, Hg or Tl can be too wide as well as too narrow.", "With spin–orbit coupling a gap in r²SCAN+rVV10 is usually too narrow, so it needn't be nearer the real one than the gap without."], "values": {"powder_d_pm_per_V": 120, "largest_d_with_pump_and_harmonic_polarised_alike_pm_per_V": 164, "light_polarised_for_that_d": "at θ = 55° from z and φ = −39° from x", "d_pm_per_V": {"d14": 139, "d31": -31.3}, "refractive_indices_for_light_polarised": {"across c": 3.18, "along c": 3.144}, "miller_ratio_pm_per_V": 0.163}, "structure": {"cell": {"a": 6.147, "c": 11.787}, "sites": [["Hg", "2a", 0, 0, 0], ["Ga", "2b", 0, 0, 0.5], ["Ga", "2c", 0, 0.5, 0.25], ["Te", "8g", 0.2223, 0.2491, 0.6392]], "relaxed_in": "r²SCAN+rVV10", "starting_structure": "a calculated one from the Materials Project"}, "ground_state": {"method": "r²SCAN+rVV10", "program": "dft", "energy_above_hull_meV_per_atom": 0, "magnetic_order": "none"}, "notes_on_the_results": {"notes": ["Miller's ratio is the powder's d over the cube of the mean linear susceptibility. The run bounds its own numerical error at 0.05 pm/V in an entry of d."]}, "run_times": {"this_property": ["r²SCAN DFPT Raman tensors and χ⁽²⁾ with their ground state (7 atoms, 4×4×4 k-mesh, 9×9×9 k-mesh for the density and further k-points of its own for the field's response): 17 min on 16 vCPUs (Intel Xeon)."]}}